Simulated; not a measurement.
{"formula": "CeSiI", "space_group": "P-3m1", "property": "band gap", "method": {"name": "HSE06, without phonons or spin–orbit coupling", "program": "dft", "known_error": "In our tests HSE06 left no gap in two magnets that are measured to have one of about 1 eV or more."}, "notes": ["The calculation keeps the crystal's symmetry, so it could miss a gap that needs orbitals or charges to order, or atoms to pair.", "The remaining notes are on the crystal's structure and ground state.", "r²SCAN leaves the 4f electron of trivalent Ce at the Fermi level, which can make an insulator a metal. A partly filled 4f shell has several states in r²SCAN, and a calculation can end in one that is up to 0.1 eV per atom above the lowest.", "Without a U, r²SCAN+rVV10 can turn an insulating oxide or halide with moments into a metal.", "r²SCAN+rVV10 can give a metal moments that are too large, or that the real one lacks, and can choose the wrong order."], "caution": "Some of these results are doubtful; see the notes after them.", "values": {"band_gap_eV": 0.0}, "structure": {"cell": {"a": 4.156, "c": 11.76}, "sites": [["Ce", "2c", 0, 0, 0.1706], ["Si", "2d", "1/3", "2/3", 0.006], ["I", "2d", "1/3", "2/3", 0.6456]], "relaxed_in": "r²SCAN+rVV10", "starting_structure": "a calculated one from the Materials Project"}, "ground_state": {"method": "r²SCAN+rVV10", "program": "dft", "energy_above_hull_meV_per_atom": 0, "band_gap_eV": 0.0, "band_gap_with_spin_orbit_eV": 0.0, "magnetic_order": "antiferromagnetic", "kind_of_order_is_decided_in_this_method": false}, "notes_on_the_results": {"notes": ["HSE06's state is the lower of two that were found with the d or f orbitals filled differently, by 3 meV per atom.", "The remaining notes are on the crystal's structure and ground state.", "The magnetic order is undecided, since the states that were compared may fill their orbitals differently."]}, "run_times": {"this_property": ["HSE06 single point with band energies, 2 runs (6 atoms, 98 k-points, bands at 10 k-points, spin-polarised): 26 to 33 min each on 16 vCPUs (AMD EPYC).", "PBEsol+U single point, 2 runs (6 atoms, 16 k-points, spin-polarised): 11 to 41 s each on 4 vCPUs (AMD EPYC).", "PBEsol+U search for the lowest filling of the orbitals (6 atoms, 16 k-points, spin-polarised, light settings): 14 s on 4 vCPUs (AMD EPYC).", "Together these used 16 vCPU-hours."]}}